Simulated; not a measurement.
{"subject": "A step of wet etching: the Si–H bond of SiF₃–H, attacked in water by F⁻ with NH₄⁺, with 3 further water molecules", "context": "The molecule can be a dissolved product of etching. The etchant is met in ammonium fluoride. Clusters and etchants are crossed systematically, so this needn't be a workable etch, and one step's rate isn't a film's etch rate.", "cluster_smiles": "F[Si:1](F)(F)[H:2]", "etchant_smiles": "[F-:3].[NH4+]", "numbered_atoms": "1 is the centre, 2 leaves it, and 3 or an atom like it attacks. Protons on N, O, S and halogens are free to move, so the names are of the starting forms.", "total_charge": 0, "method": {"search": "A learned potential (OrbMol-v2), with a correction for the solvent that we fitted to DFT, searched at random for the complexes, intermediates and saddles, with protons passing directly or by way of the other molecules. It kept only paths on which the named etchant breaks the named bond, though a water may bind the centre too, and which leave the cluster's other bonds whole. So an attack by another of the molecules, on another bond or on a capping group may be faster. Most of that search ran on a quicker network that we taught to copy the potential, which then refined the lowest. All structures are closed shells, so no path by way of radicals, or of the solid's own electrons and holes, was searched.", "structures_and_vibrations": "B3LYP-D4 in PySCF, in a C-PCM continuum of water with SMD's radii (but at least 2 Å for metals), then converged the lowest candidates, followed each saddle downhill to both its ends by relaxations in short steps, and gave the vibrations, by differences of its forces. Its basis is def2-SVP on H to F, and def2-TZVP on heavier atoms without the main groups' f functions, with diffuse functions on N, chalcogens and halogens. Every structure, vibration and energy here is from DFT or beyond. ", "energies": "Final energies are single points by PySCF, in the def2-TZVPD basis with density fitting, in SMD's continuum of water at 25 °C, with SMD18's radii for Br and I and at least 2 Å for each metal. Elements past Kr have def2's scalar-relativistic core potentials, and there is no other relativity, no spin–orbit coupling and no counterpoise correction. The second continuum is C-PCM, with 1.2 times the van der Waals radii (1.32 Å for H, and at least 2.4 Å for metals) and no surface tensions. The values in a vacuum are on the same structures. There most ions with two or more negative charges don't bind their last electrons, which only the basis holds in. CCSD(T) is a composite estimate of its basis limit in a vacuum, with ωB97M-V's solvation energy added: Hartree–Fock in quadruple zeta, MP2's correlation extrapolated from triple and quadruple zeta (both by PySCF), and Psi4's DLPNO-CCSD(T) less its local MP2 in triple zeta, with its normal cut-offs, but for a tight one on pairs and looser ones on triples. The bases are jun-cc-pV(n+d)Z for H, B to F and Al to Cl, cc-pwCVnZ for the d block, and aug-cc-pwCVnZ less its highest diffuse shell for the heavier p block, with core potentials from Cu on. The d block's outer cores and the heavier p block's d shells are correlated, and other cores are frozen. On 14 small reactions of ours, the local approximation was 0.014 eV (0.6% of their mean size) from canonical CCSD(T) on average, and at most 0.04 eV (3%), and bound every complex a little too weakly.", "charges_and_bond_orders": "Charges, Wiberg's bond orders (both in intrinsic atomic orbitals) and frontier levels are ωB97M-V's in SMD. Atoms are numbered by their lines in that point's own structure, and angles are in degrees.", "free_energies": "A free energy adds to each method's energy the zero-point and thermal terms of a rigid rotor and harmonic oscillator, with Grimme's free-rotor entropy for soft modes, at 1 mol/L. Each state is the lowest arrangement that was found for it, with no symmetry number or entropy of conformers, so values are for one bond. Changes of conformer and of hydrogen bonds, the moves of protons away from an intermediate's centre or within the reactants' and products' complexes, and a metal's uptake of water are all taken to be fast.", "barriers_and_rates": "The barrier is the largest rise in free energy along the path, from the separate reactants, their complex, or any intermediate that is reached before that rise's top. B3LYP-D4, with estimated thermal terms, judges which minima off the path are so reached. But where such a minimum seemed deep enough to raise the barrier, and its way in lay within about 30 kJ/mol of that top, ωB97M-V at 25 °C settles it for all methods. Every method's barrier is along the path that is lowest by ωB97M-V, which needn't be its own lowest. Rates are Eyring's, with no tunnelling or recrossing. The continuum is that of pure water at 25 °C at every temperature, which is a rough stand-in for a hot or concentrated bath, and its own entropy is counted in the energy. Bringing molecules together costs a gas's entropy here, so a barrier from the separate reactants probably grows too fast with temperature, by roughly 15 kJ/mol in 100 K, and these rates give no reliable activation energy."}, "known_errors": "These calculations missed their check against measurements, in every method. On 31 measured rates of molecules in water, ωB97M-V's barriers are 13 kJ/mol (17%) off on average, which is over a hundredfold in rate. It orders 49 of 53 clearly different pairs of molecules' rates rightly, but its differences are about as far off as the measured ones are large. Against 19 etch rates of Si, Ge and their compounds, each taken as one site's barrier, it's 27 kJ/mol (30%) off, and orders only 16 of 21 clear pairs rightly, so it doesn't predict selectivities. Its 22 activation energies are 30 kJ/mol (51%) too low on average. No molecule tested an oxidation, fluoride's attack on Si, or any bond of Si or Ge but Si–O, and nothing tested HfO₂, ZrO₂, a low-k film or any III–V compound but AlN. For Si–Si and Si–H bonds, ωB97M-V's barriers are 4 kJ/mol (5%) off on average against five etch rates of silicon, in baths with no oxidant. In our own tests, three new searches in place of the one, with an earlier and less thorough way of following them up, moved 102 barriers by 4 kJ/mol (6%) on average, 13 of them by over 10, and by at most 26. Converging and vibrating the structures again in a triple-zeta basis on every atom moved 21 smaller cases' barriers by 1.2 kJ/mol (1.4%) on average, and by at most 4. The forces leave out the grid's response. Adding it, on a finer grid, moved 34 structures' free energies by 0.3 kJ/mol on average (0.4% of a typical barrier), and by at most 3.", "separate_reactants": {"about": "The zero of every level is the cluster alone at 1 mol/L, and the etchant together with its waters at 1 mol/L, each in the continuum. That leaves out the coming together of F⁻ and NH₄⁺ from a dilute bath, whose free energy is −6 kJ/mol by ωB97M-V at 1 mol/L, from three waters round each. The etchant's waters are arranged as in a further search, for forms with fewer hydrogen bonds, whose softer vibrations lower the free energy. ", "cluster": {"centre": "Si2", "centre's_charge": 1.9, "centre's_neighbours": [{"atoms": "Si2–H5", "group": "H, which leaves", "length_ang": 1.453, "bond_order": 0.87, "charge": -0.18}, {"atoms": "Si2–F1", "group": "F", "length_ang": 1.59, "bond_order": 0.66, "charge": -0.57, "hydrogen_bonds_accepted": 0, "angle_from_the_leaving_atom": 112}, {"atoms": "Si2–F3", "group": "F", "length_ang": 1.59, "bond_order": 0.66, "charge": -0.57, "hydrogen_bonds_accepted": 0, "angle_from_the_leaving_atom": 112}, {"atoms": "Si2–F4", "group": "F", "length_ang": 1.59, "bond_order": 0.66, "charge": -0.57, "hydrogen_bonds_accepted": 0, "angle_from_the_leaving_atom": 112}], "highest_filled_eV": -13.462, "lowest_empty_eV": 1.014}, "etchant_with_its_waters": {"molecules": "F⁻ + NH₄⁺ + 3 H₂O", "highest_filled_eV": -11.274, "imaginary_modes_counted_as_real_per_cm": ["50i", "33i", "23i", "15i"]}}, "mechanism": "associative: the centre takes a new group, and the bond breaks afterwards", "lowest_path_found": [{"point": "the reactants' complex", "molecules": "SiHF₃ + F⁻ + NH₄⁺ + 3 H₂O", "free_energy_at_25_C_kJ_per_mol": {"ωB97M-V": 41.6, "PBE0-D3(BJ)": 40.9, "r²SCAN-D4": 36.2, "LC-ωPBE-D3(BJ)": 44.9, "CCSD(T)": 45.2, "ωB97M-V in C-PCM": 41.8}, "energy_without_thermal_terms_by_ωB97M-V_kJ_per_mol": -22.6, "centre": "Si2", "centre's_charge": 1.87, "centre's_neighbours": [{"atoms": "Si2–H5", "group": "H, which leaves", "length_ang": 1.455, "bond_order": 0.87, "charge": -0.18}, {"atoms": "Si2–F1", "group": "F", "length_ang": 1.589, "bond_order": 0.66, "charge": -0.57, "hydrogen_bonds_accepted": 0, "angle_from_the_leaving_atom": 111}, {"atoms": "Si2–F3", "group": "F", "length_ang": 1.589, "bond_order": 0.66, "charge": -0.57, "hydrogen_bonds_accepted": 0, "angle_from_the_leaving_atom": 110}, {"atoms": "Si2–F4", "group": "F", "length_ang": 1.588, "bond_order": 0.66, "charge": -0.57, "hydrogen_bonds_accepted": 0, "angle_from_the_leaving_atom": 110}]}, {"point": "held point 1", "what": "No lower saddle was found for this part, in which Si2–F6 forms. In its place this is the structure relaxed with Si2–F6 held apart, from which DFT falls to the bonded side when it's let go.", "force_left_on_that_bond_eV_per_ang": 0.12, "free_energy_at_25_C_kJ_per_mol": {"ωB97M-V": 39.4, "PBE0-D3(BJ)": 38.0, "r²SCAN-D4": 35.3, "LC-ωPBE-D3(BJ)": 41.8, "CCSD(T)": 42.2, "ωB97M-V in C-PCM": 37.7}, "energy_without_thermal_terms_by_ωB97M-V_kJ_per_mol": -23.0, "note": "By ωB97M-V, with the thermal terms, it lies under a neighbouring minimum, and so is no barrier from that side.", "centre": "Si2", "centre's_charge": 1.87, "centre's_neighbours": [{"atoms": "Si2–H5", "group": "H, which leaves", "length_ang": 1.45, "bond_order": 0.87, "charge": -0.18}, {"atoms": "Si2–F1", "group": "F", "length_ang": 1.591, "bond_order": 0.66, "charge": -0.57, "hydrogen_bonds_accepted": 0, "angle_from_the_leaving_atom": 113}, {"atoms": "Si2–F3", "group": "F", "length_ang": 1.59, "bond_order": 0.66, "charge": -0.57, "hydrogen_bonds_accepted": 0, "angle_from_the_leaving_atom": 113}, {"atoms": "Si2–F4", "group": "F", "length_ang": 1.594, "bond_order": 0.66, "charge": -0.57, "hydrogen_bonds_accepted": 0, "angle_from_the_leaving_atom": 111}, {"atoms": "Si2–F6", "group": "F", "length_ang": 3.276, "bond_order": 0.03, "charge": -0.69, "hydrogen_bonds_accepted": 3, "angle_from_the_leaving_atom": 67}]}, {"point": "intermediate 1", "what": "an adduct", "molecules": "SiHF₄⁻ + NH₄⁺ + 3 H₂O", "free_energy_at_25_C_kJ_per_mol": {"ωB97M-V": -19.9, "PBE0-D3(BJ)": -16.7, "r²SCAN-D4": -20.6, "LC-ωPBE-D3(BJ)": -13.1, "CCSD(T)": -13.5, "ωB97M-V in C-PCM": -23.3}, "energy_without_thermal_terms_by_ωB97M-V_kJ_per_mol": -95.2, "centre": "Si2", "centre's_charge": 1.8, "centre's_neighbours": [{"atoms": "Si2–H5", "group": "H, which leaves", "length_ang": 1.469, "bond_order": 0.84, "charge": -0.23}, {"atoms": "Si2–F1", "group": "F", "length_ang": 1.718, "bond_order": 0.49, "charge": -0.62, "hydrogen_bonds_accepted": 1, "angle_from_the_leaving_atom": 90}, {"atoms": "Si2–F3", "group": "F", "length_ang": 1.637, "bond_order": 0.6, "charge": -0.6, "hydrogen_bonds_accepted": 0, "angle_from_the_leaving_atom": 124}, {"atoms": "Si2–F4", "group": "F", "length_ang": 1.642, "bond_order": 0.59, "charge": -0.59, "hydrogen_bonds_accepted": 1, "angle_from_the_leaving_atom": 123}, {"atoms": "Si2–F6", "group": "F", "length_ang": 1.719, "bond_order": 0.49, "charge": -0.62, "hydrogen_bonds_accepted": 1, "angle_from_the_leaving_atom": 90}]}, {"point": "saddle 1", "what": "Between the two ends of its descents, Si2–O9 forms.", "unstable_mode_per_cm": "76i", "that_mode_mostly_changes": ["Si2–O9"], "free_energy_at_25_C_kJ_per_mol": {"ωB97M-V": -3.4, "PBE0-D3(BJ)": 3.7, "r²SCAN-D4": -2.5, "LC-ωPBE-D3(BJ)": 5.1, "CCSD(T)": 5.2, "ωB97M-V in C-PCM": -8.2}, "energy_without_thermal_terms_by_ωB97M-V_kJ_per_mol": -78.0, "centre": "Si2", "centre's_charge": 1.79, "centre's_neighbours": [{"atoms": "Si2–H5", "group": "H, which leaves", "length_ang": 1.472, "bond_order": 0.82, "charge": -0.26}, {"atoms": "Si2–F1", "group": "F", "length_ang": 1.641, "bond_order": 0.58, "charge": -0.61, "hydrogen_bonds_accepted": 0, "angle_from_the_leaving_atom": 111}, {"atoms": "Si2–F3", "group": "F", "length_ang": 1.728, "bond_order": 0.47, "charge": -0.63, "hydrogen_bonds_accepted": 1, "angle_from_the_leaving_atom": 89}, {"atoms": "Si2–F4", "group": "F", "length_ang": 1.69, "bond_order": 0.52, "charge": -0.65, "hydrogen_bonds_accepted": 0, "angle_from_the_leaving_atom": 91}, {"atoms": "Si2–F6", "group": "F", "length_ang": 1.668, "bond_order": 0.55, "charge": -0.59, "hydrogen_bonds_accepted": 1, "angle_from_the_leaving_atom": 145}, {"atoms": "Si2–O9", "group": "OH₂", "length_ang": 2.864, "bond_order": 0.08, "charge": -0.8, "hydrogen_bonds_accepted": 0, "angle_from_the_leaving_atom": 71}]}, {"point": "intermediate 2", "what": "an adduct", "molecules": "SiH₃OF₄⁻ + NH₄⁺ + 2 H₂O", "free_energy_at_25_C_kJ_per_mol": {"ωB97M-V": -7.2, "PBE0-D3(BJ)": 1.0, "r²SCAN-D4": -7.8, "LC-ωPBE-D3(BJ)": 0.1, "CCSD(T)": 4.3, "ωB97M-V in C-PCM": -11.1}, "energy_without_thermal_terms_by_ωB97M-V_kJ_per_mol": -90.6, "centre": "Si2", "centre's_charge": 1.75, "centre's_neighbours": [{"atoms": "Si2–H5", "group": "H, which leaves", "length_ang": 1.491, "bond_order": 0.78, "charge": -0.31}, {"atoms": "Si2–F1", "group": "F", "length_ang": 1.687, "bond_order": 0.52, "charge": -0.65, "hydrogen_bonds_accepted": 0, "angle_from_the_leaving_atom": 97}, {"atoms": "Si2–F3", "group": "F", "length_ang": 1.741, "bond_order": 0.46, "charge": -0.63, "hydrogen_bonds_accepted": 1, "angle_from_the_leaving_atom": 90}, {"atoms": "Si2–F4", "group": "F", "length_ang": 1.703, "bond_order": 0.5, "charge": -0.66, "hydrogen_bonds_accepted": 0, "angle_from_the_leaving_atom": 92}, {"atoms": "Si2–F6", "group": "F", "length_ang": 1.714, "bond_order": 0.49, "charge": -0.61, "hydrogen_bonds_accepted": 1, "angle_from_the_leaving_atom": 170}, {"atoms": "Si2–O9", "group": "OH₂", "length_ang": 1.986, "bond_order": 0.35, "charge": -0.7, "hydrogen_bonds_accepted": 0, "angle_from_the_leaving_atom": 87}]}, {"point": "saddle 2", "what": "Between the two ends of its descents, Si2–H5 breaks, H13 moves from O8 to O9, H17 moves from O9 to O10 and H19 moves from O10 to H5.", "unstable_mode_per_cm": "801i", "that_mode_mostly_changes": ["O10–H19", "H5–H19"], "free_energy_at_25_C_kJ_per_mol": {"ωB97M-V": 47.8, "PBE0-D3(BJ)": 43.9, "r²SCAN-D4": 24.2, "LC-ωPBE-D3(BJ)": 48.6, "CCSD(T)": 64.8, "ωB97M-V in C-PCM": 45.7}, "energy_without_thermal_terms_by_ωB97M-V_kJ_per_mol": -24.0, "centre": "Si2", "centre's_charge": 1.89, "centre's_neighbours": [{"atoms": "Si2–H5", "group": "H, which leaves", "length_ang": 1.647, "bond_order": 0.4, "charge": -0.27}, {"atoms": "Si2–F1", "group": "F", "length_ang": 1.695, "bond_order": 0.5, "charge": -0.66, "hydrogen_bonds_accepted": 0, "angle_from_the_leaving_atom": 90}, {"atoms": "Si2–F3", "group": "F", "length_ang": 1.703, "bond_order": 0.5, "charge": -0.65, "hydrogen_bonds_accepted": 0, "angle_from_the_leaving_atom": 85}, {"atoms": "Si2–F4", "group": "F", "length_ang": 1.689, "bond_order": 0.52, "charge": -0.64, "hydrogen_bonds_accepted": 0, "angle_from_the_leaving_atom": 176}, {"atoms": "Si2–F6", "group": "F", "length_ang": 1.698, "bond_order": 0.51, "charge": -0.65, "hydrogen_bonds_accepted": 0, "angle_from_the_leaving_atom": 84}, {"atoms": "Si2–O8", "group": "OH", "length_ang": 1.775, "bond_order": 0.52, "charge": -0.86, "hydrogen_bonds_accepted": 2, "angle_from_the_leaving_atom": 90}], "other_changing_bonds": [{"atoms": "H5–H19", "length_ang": 0.991, "bond_order": 0.38}, {"atoms": "O10–H19", "length_ang": 1.229, "bond_order": 0.41}]}, {"point": "the products' complex", "molecules": "SiHOF₄⁻ + NH₄⁺ + H₂ + 2 H₂O", "free_energy_at_25_C_kJ_per_mol": {"ωB97M-V": -106.1, "PBE0-D3(BJ)": -96.3, "r²SCAN-D4": -110.9, "LC-ωPBE-D3(BJ)": -98.8, "CCSD(T)": -102.9, "ωB97M-V in C-PCM": -117.6}, "energy_without_thermal_terms_by_ωB97M-V_kJ_per_mol": -155.2, "centre": "Si2", "centre's_charge": 2.05, "centre's_neighbours": [{"atoms": "Si2–H5", "group": "H₂, which leaves", "length_ang": 4.097, "bond_order": 0, "charge": 0.01}, {"atoms": "Si2–F1", "group": "F", "length_ang": 1.634, "bond_order": 0.59, "charge": -0.6, "hydrogen_bonds_accepted": 0}, {"atoms": "Si2–F3", "group": "F", "length_ang": 1.633, "bond_order": 0.6, "charge": -0.6, "hydrogen_bonds_accepted": 0}, {"atoms": "Si2–F4", "group": "F", "length_ang": 1.688, "bond_order": 0.53, "charge": -0.65, "hydrogen_bonds_accepted": 0}, {"atoms": "Si2–F6", "group": "F", "length_ang": 1.707, "bond_order": 0.49, "charge": -0.62, "hydrogen_bonds_accepted": 1}, {"atoms": "Si2–O9", "group": "OH", "length_ang": 1.664, "bond_order": 0.7, "charge": -0.89, "hydrogen_bonds_accepted": 1}]}], "barrier": {"at_25_C_kJ_per_mol": {"ωB97M-V": 67.7, "PBE0-D3(BJ)": 60.6, "r²SCAN-D4": 44.7, "LC-ωPBE-D3(BJ)": 61.7, "CCSD(T)": 78.3, "ωB97M-V in C-PCM": 69.0}, "range_over_the_methods_kJ_per_mol": 33.6, "that_range_as_percent_of_ωB97M-V's_barrier": 50, "by_ωB97M-V_it_runs": "from intermediate 1 to saddle 2", "its_parts_by_ωB97M-V_kJ_per_mol": {"energy_in_a_vacuum": 193.3, "the_continuum": -122.2, "zero_point_energy": -7.8, "thermal_enthalpy": -5.9, "minus_T_times_entropy": 10.2}, "the_same_rise_by_the_structures'_B3LYP-D4_kJ_per_mol": 67.6}, "rates": [{"celsius": 25, "barrier_by_ωB97M-V_kJ_per_mol": 67.7, "log10_of_the_rate_per_second_with_1_mol_per_L_of_etchant_with_its_parts_together": {"ωB97M-V": 0.9, "PBE0-D3(BJ)": 2.2, "r²SCAN-D4": 5.0, "LC-ωPBE-D3(BJ)": 2.0, "CCSD(T)": -0.9, "ωB97M-V in C-PCM": 0.7}}, {"celsius": 80, "barrier_by_ωB97M-V_kJ_per_mol": 69.4, "log10_of_the_rate_per_second_with_1_mol_per_L_of_etchant_with_its_parts_together": {"ωB97M-V": 2.6, "PBE0-D3(BJ)": 3.6, "r²SCAN-D4": 6.0, "LC-ωPBE-D3(BJ)": 3.5, "CCSD(T)": 1.0, "ωB97M-V in C-PCM": 2.4}}], "another_path": {"mechanism": "associative: the centre takes a new group, and the bond breaks afterwards", "points": ["the reactants' complex", "held point 1", "intermediate 1", "saddle 1", "intermediate 2", {"point": "saddle 3", "what": "Between the two ends of its descents, H16 moves from O10 to O8 and H20 moves from O9 to O10.", "unstable_mode_per_cm": "272i", "that_mode_mostly_changes": ["O9–H20"], "free_energy_at_25_C_kJ_per_mol": {"ωB97M-V": 42.8, "PBE0-D3(BJ)": 49.2, "r²SCAN-D4": 34.8, "LC-ωPBE-D3(BJ)": 46.5, "CCSD(T)": 62.7, "ωB97M-V in C-PCM": 47.2}, "energy_without_thermal_terms_by_ωB97M-V_kJ_per_mol": -37.3, "centre": "Si2", "centre's_charge": 1.71, "centre's_neighbours": [{"atoms": "Si2–H5", "group": "H, which leaves", "length_ang": 1.5, "bond_order": 0.79, "charge": -0.31}, {"atoms": "Si2–F1", "group": "F", "length_ang": 1.724, "bond_order": 0.48, "charge": -0.67, "hydrogen_bonds_accepted": 0, "angle_from_the_leaving_atom": 92}, {"atoms": "Si2–F3", "group": "F", "length_ang": 1.733, "bond_order": 0.46, "charge": -0.66, "hydrogen_bonds_accepted": 1, "angle_from_the_leaving_atom": 92}, {"atoms": "Si2–F4", "group": "F", "length_ang": 1.724, "bond_order": 0.48, "charge": -0.67, "hydrogen_bonds_accepted": 0, "angle_from_the_leaving_atom": 93}, {"atoms": "Si2–F6", "group": "F", "length_ang": 1.848, "bond_order": 0.38, "charge": -0.6, "hydrogen_bonds_accepted": 1, "angle_from_the_leaving_atom": 87}, {"atoms": "Si2–O9", "group": "OH", "length_ang": 1.77, "bond_order": 0.55, "charge": -0.88, "hydrogen_bonds_accepted": 2, "angle_from_the_leaving_atom": 175}], "other_changing_bonds": [{"atoms": "O8–H16", "length_ang": 1.05, "bond_order": 0.61}, {"atoms": "O9–H20", "length_ang": 2.111, "bond_order": 0}, {"atoms": "O10–H16", "length_ang": 1.474, "bond_order": 0.22}]}, {"point": "intermediate 3", "what": "an adduct", "molecules": "SiH₂OF₄²⁻ + NH₄⁺ + H₃O⁺ + H₂O", "free_energy_at_25_C_kJ_per_mol": {"ωB97M-V": 37.9, "PBE0-D3(BJ)": 42.5, "r²SCAN-D4": 28.7, "LC-ωPBE-D3(BJ)": 40.6, "CCSD(T)": 57.7, "ωB97M-V in C-PCM": 43.7}, "energy_without_thermal_terms_by_ωB97M-V_kJ_per_mol": -42.9, "centre": "Si2", "centre's_charge": 1.71, "centre's_neighbours": [{"atoms": "Si2–H5", "group": "H, which leaves", "length_ang": 1.498, "bond_order": 0.79, "charge": -0.3}, {"atoms": "Si2–F1", "group": "F", "length_ang": 1.721, "bond_order": 0.48, "charge": -0.67, "hydrogen_bonds_accepted": 0, "angle_from_the_leaving_atom": 93}, {"atoms": "Si2–F3", "group": "F", "length_ang": 1.763, "bond_order": 0.43, "charge": -0.63, "hydrogen_bonds_accepted": 1, "angle_from_the_leaving_atom": 90}, {"atoms": "Si2–F4", "group": "F", "length_ang": 1.72, "bond_order": 0.48, "charge": -0.67, "hydrogen_bonds_accepted": 0, "angle_from_the_leaving_atom": 93}, {"atoms": "Si2–F6", "group": "F", "length_ang": 1.837, "bond_order": 0.38, "charge": -0.6, "hydrogen_bonds_accepted": 1, "angle_from_the_leaving_atom": 87}, {"atoms": "Si2–O9", "group": "OH", "length_ang": 1.763, "bond_order": 0.56, "charge": -0.89, "hydrogen_bonds_accepted": 1, "angle_from_the_leaving_atom": 174}], "imaginary_modes_counted_as_real_per_cm": ["48i"]}, {"point": "saddle 4", "what": "Between the two ends of its descents, Si2–H5 breaks and H20 moves from O10 to H5.", "unstable_mode_per_cm": "785i", "that_mode_mostly_changes": ["O10–H20", "H5–H20"], "free_energy_at_25_C_kJ_per_mol": {"ωB97M-V": 50.5, "PBE0-D3(BJ)": 48.2, "r²SCAN-D4": 27.7, "LC-ωPBE-D3(BJ)": 52.7, "CCSD(T)": 67.3, "ωB97M-V in C-PCM": 51.7}, "energy_without_thermal_terms_by_ωB97M-V_kJ_per_mol": -20.4, "centre": "Si2", "centre's_charge": 1.89, "centre's_neighbours": [{"atoms": "Si2–H5", "group": "H, which leaves", "length_ang": 1.641, "bond_order": 0.4, "charge": -0.28}, {"atoms": "Si2–F1", "group": "F", "length_ang": 1.728, "bond_order": 0.48, "charge": -0.62, "hydrogen_bonds_accepted": 1, "angle_from_the_leaving_atom": 87}, {"atoms": "Si2–F3", "group": "F", "length_ang": 1.701, "bond_order": 0.5, "charge": -0.65, "hydrogen_bonds_accepted": 0, "angle_from_the_leaving_atom": 85}, {"atoms": "Si2–F4", "group": "F", "length_ang": 1.689, "bond_order": 0.53, "charge": -0.64, "hydrogen_bonds_accepted": 0, "angle_from_the_leaving_atom": 177}, {"atoms": "Si2–F6", "group": "F", "length_ang": 1.695, "bond_order": 0.5, "charge": -0.66, "hydrogen_bonds_accepted": 0, "angle_from_the_leaving_atom": 90}, {"atoms": "Si2–O9", "group": "OH", "length_ang": 1.753, "bond_order": 0.56, "charge": -0.9, "hydrogen_bonds_accepted": 1, "angle_from_the_leaving_atom": 88}], "other_changing_bonds": [{"atoms": "H5–H20", "length_ang": 0.995, "bond_order": 0.38}, {"atoms": "O10–H20", "length_ang": 1.225, "bond_order": 0.42}], "other_imaginary_modes_counted_as_real_per_cm": ["57i", "11i"]}, "the products' complex"], "barrier_at_25_C_kJ_per_mol": {"ωB97M-V": 70.3, "PBE0-D3(BJ)": 65.9, "r²SCAN-D4": 55.4, "LC-ωPBE-D3(BJ)": 65.9, "CCSD(T)": 80.7, "ωB97M-V in C-PCM": 75.0}}, "other_minima": [{"point": "intermediate 4", "what": "an adduct", "molecules": "SiH₂OF₃⁻ + HF + NH₄⁺ + 2 H₂O", "free_energy_at_25_C_kJ_per_mol": {"ωB97M-V": 0.8, "PBE0-D3(BJ)": -1.2, "r²SCAN-D4": -5.9, "LC-ωPBE-D3(BJ)": 2.3, "CCSD(T)": 11.8, "ωB97M-V in C-PCM": -5.4}, "energy_without_thermal_terms_by_ωB97M-V_kJ_per_mol": -75.3, "centre": "Si2", "centre's_charge": 1.75, "centre's_neighbours": [{"atoms": "Si2–H5", "group": "H, which leaves", "length_ang": 1.471, "bond_order": 0.83, "charge": -0.24}, {"atoms": "Si2–F1", "group": "F", "length_ang": 1.646, "bond_order": 0.59, "charge": -0.61, "hydrogen_bonds_accepted": 0, "angle_from_the_leaving_atom": 120}, {"atoms": "Si2–F3", "group": "F", "length_ang": 1.721, "bond_order": 0.48, "charge": -0.63, "hydrogen_bonds_accepted": 1, "angle_from_the_leaving_atom": 91}, {"atoms": "Si2–F4", "group": "F", "length_ang": 1.748, "bond_order": 0.46, "charge": -0.64, "hydrogen_bonds_accepted": 1, "angle_from_the_leaving_atom": 90}, {"atoms": "Si2–O9", "group": "OH", "length_ang": 1.678, "bond_order": 0.69, "charge": -0.88, "hydrogen_bonds_accepted": 1, "angle_from_the_leaving_atom": 124}]}], "net_reaction": {"about": "That bond's reaction with the neutral reagent, between separate molecules in the continuum with no explicit water, each at 1 mol/L but for water, which is pure. Against eight measured equilibria, ωB97M-V's net reactions are 28 kJ/mol (109%) too favourable for the four in which HF replaces a borate's OH, and 6 (47%) off on average for the rest. Against the NBS tables (Wagman et al., J. Phys. Chem. Ref. Data 11, Suppl. 2, 1982), ωB97M-V in SMD hydrates a lone HF 14 kJ/mol (43%) too weakly, and a water 4 kJ/mol (16%) too strongly, which by itself makes the side with HF too high.", "smiles": "F + F[SiH](F)F >> F[Si](F)(F)F + [H][H]", "free_energy_at_25_C_kJ_per_mol": {"ωB97M-V": -96.7, "PBE0-D3(BJ)": -89.9, "r²SCAN-D4": -107.9, "LC-ωPBE-D3(BJ)": -90.4, "CCSD(T)": -99.8, "ωB97M-V in C-PCM": -102.1}, "energy_without_thermal_terms_by_ωB97M-V_kJ_per_mol": -92.7}, "other_saddles_or_held_points": {"about": "These are the structures' own B3LYP-D4 energies, with no thermal terms, above the reactants' complex. None is on the paths above.", "list": [{"between": ["intermediate 4", "an adduct"], "is_a_saddle": true, "energy_kJ_per_mol": -9.3, "changing_bonds_ang": ["Si–O 2.62"]}, {"between": ["the reactants' complex", "intermediate 4"], "is_a_saddle": false, "energy_kJ_per_mol": 4.8, "changing_bonds_ang": ["Si–O 3.37"]}, {"between": ["the products' complex", "intermediate 4"], "is_a_saddle": true, "energy_kJ_per_mol": 23.7, "changing_bonds_ang": ["Si–H 1.58", "Si–F 1.76", "H–H 1.18", "F–H 1.76", "O–H 1.08"]}]}, "starts_in_the_search": 8140, "series": ["Si–H, with F or SiH₃ on the centre, in which what changes is the number of SiH₃ groups on the centre", "Si–H, with F or GeH₃ on the centre, in which what changes is the number of GeH₃ groups on the centre", "Si–H, with H or F on the centre, in which what changes is the number of F groups on the centre", "Si–H, with OH or F on the centre, in which what changes is the number of F groups on the centre", "SiF₃–H with each etchant"], "structures_ang": {"the separate cluster": ["F 0.373 0.814 1.287", "Si -0.049 0.029 -0.030", "F 1.242 -0.058 -0.954", "F -0.407 -1.457 0.408", "H -1.159 0.673 -0.711"], "the reactants' complex": ["F -0.794 2.606 -0.539", "Si -0.792 1.550 -1.726", "F 0.519 0.662 -1.597", "F -2.060 0.606 -1.567", "H -0.823 2.229 -3.012", "F -0.735 -0.031 1.139", "N 1.841 0.331 1.110", "O -2.994 1.132 1.691", "O -0.493 -2.230 -0.211", "O 2.210 -1.945 -0.573", "H 2.164 -0.467 0.520", "H 2.112 1.217 0.671", "H 0.778 0.262 1.184", "H 2.273 0.275 2.037", "H -3.324 1.490 0.854", "H -2.130 0.696 1.456", "H -1.001 -2.143 -1.031", "H -0.655 -1.380 0.291", "H 1.242 -2.143 -0.494", "H 2.660 -2.719 -0.204"], "held point 1": ["F 1.827 0.482 -2.052", "Si 2.167 -0.644 -0.980", "F 0.872 -1.554 -0.831", "F 3.280 -1.568 -1.650", "H 2.634 -0.105 0.283", "F -0.033 1.271 0.512", "N -1.816 0.131 -1.011", "O -0.097 -0.726 2.166", "O -1.941 -2.140 0.708", "O 1.730 3.153 0.157", "H -2.005 -0.756 -0.494", "H -1.454 -0.083 -1.946", "H -2.683 0.668 -1.106", "H -1.094 0.681 -0.449", "H -0.384 -0.410 3.035", "H -0.050 0.087 1.588", "H -1.316 -1.691 1.332", "H -2.759 -2.267 1.213", "H 1.058 2.428 0.272", "H 2.061 3.042 -0.746"], "intermediate 1": ["F -1.365 2.242 -0.682", "Si -1.944 0.635 -0.502", "F -0.719 0.093 -1.443", "F -1.576 0.684 1.098", "H -3.255 1.039 -1.027", "F -2.508 -0.978 -0.316", "N 1.617 -1.445 -0.283", "O 1.294 2.835 -0.313", "O -0.708 -3.010 0.041", "O 1.370 0.732 1.471", "H 2.473 -1.979 -0.101", "H 1.560 -0.627 0.375", "H 1.633 -1.104 -1.249", "H 0.779 -2.061 -0.149", "H 0.335 2.741 -0.492", "H 1.392 3.716 0.079", "H -1.418 -2.338 -0.037", "H -0.811 -3.383 0.930", "H 0.432 0.687 1.719", "H 1.419 1.523 0.881"], "saddle 1": ["F 1.704 0.252 3.175", "Si 0.374 0.313 2.217", "F 1.305 0.327 0.760", "F -0.728 0.227 3.495", "H -0.022 1.704 1.943", "F 0.045 -1.287 1.876", "N 0.421 -2.102 -0.831", "O -0.827 0.118 -1.996", "O -1.960 0.288 0.557", "O 1.174 1.876 -1.472", "H -0.045 -1.330 -1.366", "H 0.894 2.781 -1.265", "H 0.329 -1.907 0.181", "H -0.019 -3.001 -1.055", "H -0.147 0.839 -1.966", "H -1.246 0.163 -2.869", "H -1.650 0.259 -0.374", "H -2.303 1.186 0.669", "H 1.415 -2.143 -1.079", "H 1.286 1.438 -0.602"], "intermediate 2": ["F 1.068 -0.165 3.071", "Si -0.206 0.408 2.126", "F 0.901 1.047 0.943", "F -1.392 -0.245 3.158", "H -0.317 1.753 2.762", "F -0.274 -1.034 1.202", "N 1.105 -2.015 -0.969", "O -1.531 0.279 -1.615", "O -1.683 0.976 0.925", "O 1.173 0.703 -1.694", "H 1.313 -1.125 -1.467", "H 1.713 1.351 -2.170", "H 0.599 -1.763 -0.096", "H 0.516 -2.616 -1.555", "H -0.596 0.495 -1.841", "H -2.075 0.840 -2.189", "H -1.636 0.715 -0.049", "H -1.830 1.936 0.949", "H 1.975 -2.508 -0.744", "H 1.178 0.968 -0.746"], "saddle 2": ["F -0.535 1.511 0.365", "Si -1.416 0.118 0.762", "F -2.165 -1.327 1.261", "F -2.473 0.314 -0.540", "H -0.484 -0.086 2.105", "F -2.418 1.020 1.795", "N -0.475 0.102 -2.763", "O -0.249 -0.810 -0.202", "O 2.365 -0.291 0.023", "O 1.639 0.509 2.370", "H 0.337 -0.139 -3.343", "H -0.369 -0.300 -1.786", "H 1.408 -0.498 -0.170", "H -0.556 1.123 -2.704", "H 2.603 0.432 -0.578", "H -0.413 -1.763 -0.158", "H 2.072 0.228 1.491", "H -1.325 -0.272 -3.200", "H 0.459 0.204 2.210", "H 1.993 -0.076 3.063"], "the products' complex": ["F -0.183 -1.714 2.190", "Si -0.895 -2.075 0.765", "F -2.439 -2.601 0.842", "F -0.335 -3.664 0.880", "H 2.788 -0.281 0.810", "F -1.467 -0.470 0.670", "N -0.257 0.605 -2.061", "O 0.950 2.548 -0.435", "O -0.127 -1.838 -0.691", "O -0.284 1.707 1.857", "H -1.247 0.838 -2.199", "H 0.335 1.395 2.535", "H 0.198 1.356 -1.483", "H -0.186 -0.317 -1.573", "H 0.542 2.318 0.438", "H -0.708 0.895 1.510", "H 0.648 3.449 -0.626", "H 0.380 -2.592 -1.028", "H 0.200 0.549 -2.977", "H 2.086 -0.110 0.574"], "saddle 3": ["F 0.150 0.609 -2.911", "Si 0.706 -0.253 -1.525", "F 1.124 -1.104 -0.075", "F 2.052 0.808 -1.332", "H 1.495 -1.210 -2.369", "F -0.731 -1.396 -1.737", "N 1.256 2.258 1.078", "O -2.276 -1.949 0.077", "O -0.311 0.758 -0.487", "O -0.984 -0.793 1.893", "H 0.941 3.229 1.176", "H -0.486 -1.400 2.464", "H 2.173 2.241 0.618", "H 0.575 1.694 0.470", "H -2.317 -2.916 0.188", "H -1.802 -1.539 0.919", "H -0.937 1.295 -0.990", "H -1.635 -1.738 -0.722", "H 1.338 1.837 2.010", "H -0.330 -0.434 1.256"], "intermediate 3": ["F -0.961 0.990 -2.907", "Si 0.183 0.311 -1.816", "F 1.254 -0.416 -0.618", "F 1.172 1.717 -1.874", "H 0.946 -0.353 -2.920", "F -0.846 -1.209 -1.738", "N 0.836 1.925 1.454", "O -1.710 -1.987 0.428", "O -0.736 0.933 -0.445", "O 0.381 -1.424 1.659", "H 0.537 2.848 1.785", "H 0.839 -1.048 0.864", "H 1.787 1.998 1.078", "H 0.170 1.562 0.688", "H -1.883 -2.945 0.386", "H -0.860 -1.827 1.041", "H -1.455 1.513 -0.731", "H -1.406 -1.672 -0.514", "H 0.843 1.272 2.245", "H 0.910 -2.189 1.936"], "saddle 4": ["F 1.273 -0.073 1.553", "Si 0.555 -0.714 0.118", "F 1.918 -1.708 -0.099", "F -0.261 -1.887 1.019", "H 1.416 0.401 -0.724", "F -0.714 0.399 0.270", "N -2.655 -1.998 -0.887", "O 1.471 2.536 2.152", "O -0.129 -1.230 -1.411", "O 1.578 2.595 -0.441", "H -1.657 -1.723 -1.156", "H 0.794 3.016 -0.836", "H -3.229 -2.156 -1.723", "H -2.637 -2.855 -0.324", "H 0.665 2.897 2.553", "H 1.508 2.726 0.565", "H 1.333 1.562 2.113", "H 0.396 -1.926 -1.831", "H -3.076 -1.247 -0.328", "H 1.451 1.385 -0.585"], "intermediate 4": ["F 1.485 0.086 0.682", "Si 0.491 1.217 1.347", "F 1.047 2.362 0.189", "F -0.043 0.006 2.490", "H 0.978 2.054 2.455", "F -0.769 -1.990 -1.422", "N -0.106 -2.508 1.222", "O -1.111 0.320 -1.859", "O -1.051 1.318 0.694", "O 1.213 1.569 -2.443", "H -0.114 -1.629 1.775", "H 1.143 2.325 -3.046", "H -0.359 -2.306 0.230", "H 0.833 -2.921 1.257", "H -0.279 0.733 -2.217", "H -0.910 -0.956 -1.633", "H -1.208 0.737 -0.966", "H -1.716 0.800 1.173", "H -0.778 -3.175 1.619", "H 1.257 1.959 -1.544"]}, "run_times": ["search by a learned potential (OrbMol-v2) plus a model of solvation, 2 runs (15 to 20 atoms): 397 to 1,067 s each on 16 vCPUs (AMD EPYC, Intel Xeon).", "convergence of saddles, with the descents to their ends, by B3LYP-D4 in C-PCM water, in PySCF, 7 runs (20 atoms): 272 to 538 s each on 8 vCPUs (AMD EPYC, Intel Xeon).", "relaxation of the lowest candidates by B3LYP-D4 in C-PCM water, in PySCF, 7 runs (20 atoms): 29 to 450 s each on 8 vCPUs (AMD EPYC, Intel Xeon).", "vibrations by B3LYP-D4 in C-PCM water, in PySCF, 11 runs (20 atoms): 236 to 434 s each on 16 vCPUs (AMD EPYC).", "def2-TZVPD single points in PySCF, in four functionals in SMD water, and in ωB97M-V also in C-PCM and a vacuum, 17 runs (2 to 20 atoms): 5 to 531 s each on 4 vCPUs (AMD EPYC, Intel Xeon).", "search by a learned potential (OrbMol-v2) plus a model of solvation, 4 runs (2 to 5 atoms): 11 to 22 s each on 4 vCPUs (AMD EPYC, Intel Xeon).", "relaxation of the lowest candidates by B3LYP-D4 in C-PCM water, in PySCF, 5 runs (2 to 15 atoms): 12 to 152 s each on 4 vCPUs (AMD EPYC, Intel Xeon).", "vibrations by B3LYP-D4 in C-PCM water, in PySCF, 5 runs (2 to 15 atoms): 4 to 250 s each on 4 vCPUs (AMD EPYC)."]}